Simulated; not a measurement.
{"formula": "KNa2PO3S", "space_group": "Cm", "property": "electric field gradients and quadrupole couplings", "method": {"name": "r²SCAN", "program": "dft", "known_error": "In our tests on 74 crystals, 83 quadrupole couplings of various elements lay typically 10% from the measured ones, and within 25% four times in five, though small ones can be far off."}, "notes": ["The gradients are for atoms at rest. Vzz is the tensor's principal value of largest size. A coupling is the size of eQVzz/h, for the isotope's tabulated quadrupole moment Q (Stone, IAEA, INDC(NDS)-0833, 2021). A site's number counts its element's sites in the structure's order.", "The remaining notes are on the crystal's structure and ground state.", "The gap in r²SCAN is typically 20 to 30% too narrow, by our tests."], "values": {"sites": {"K": {"Vzz_1e21_V_per_m2": 1.15, "asymmetry": 0.38, "isotope": "39K", "quadrupole_coupling_size_MHz": 1.68, "highest_NQR_line_MHz": 0.858}, "Na": {"Vzz_1e21_V_per_m2": -0.97, "asymmetry": 0.44, "Vzz_axis": "towards a neighbouring O", "isotope": "23Na", "quadrupole_coupling_size_MHz": 2.45, "highest_NQR_line_MHz": 1.26}, "P": {"Vzz_1e21_V_per_m2": 3.59, "asymmetry": 0.1}, "O1": {"Vzz_1e21_V_per_m2": 8.27, "asymmetry": 0.2, "isotope": "17O", "quadrupole_coupling_size_MHz": 5.12, "highest_NQR_line_MHz": 1.52}, "O2": {"Vzz_1e21_V_per_m2": 8.01, "asymmetry": 0.1, "isotope": "17O", "quadrupole_coupling_size_MHz": 4.96, "highest_NQR_line_MHz": 1.48}, "S": {"Vzz_1e21_V_per_m2": 15.1, "asymmetry": 0.04, "isotope": "33S", "quadrupole_coupling_size_MHz": 25.3, "highest_NQR_line_MHz": 12.7}}}, "structure": {"cell": {"a": 7.671, "b": 7.9, "c": 5.483, "beta": 127.86}, "sites": [["K", "2a", 0, 0, 0], ["Na", "4b", -0.0012, 0.2845, 0.4565], ["P", "2a", 0.3932, 0, 0.8911], ["O", "2a", 0.3785, 0, 0.5991], ["O", "4b", 0.2905, 0.1608, 0.9123], ["S", "2a", 0.724, 0, 0.29]], "relaxed_in": "r²SCAN", "starting_structure": "a calculated one from the Open Quantum Materials Database"}, "ground_state": {"method": "r²SCAN", "program": "dft", "energy_above_hull_meV_per_atom": 14, "magnetic_order": "none"}, "run_times": {"this_property": ["r²SCAN single point with electric field gradients (8 atoms, 294 k-points): 21 s on 4 vCPUs (Intel Xeon)."]}}